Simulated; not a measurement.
{"formula": "Ba3Sb2O6", "space_group": "C2/m", "property": "electric field gradients and quadrupole couplings", "method": {"name": "r²SCAN", "program": "dft", "known_error": "In our tests on 74 crystals, 83 quadrupole couplings of various elements lay typically 10% from the measured ones, and within 25% four times in five, though small ones can be far off."}, "notes": ["The gradients are for atoms at rest. Vzz is the tensor's principal value of largest size. A coupling is the size of eQVzz/h, for the isotope's tabulated quadrupole moment Q (Stone, IAEA, INDC(NDS)-0833, 2021). A site's number counts its element's sites in the structure's order.", "Spin–orbit coupling is left out, which can move the gradients at and beside Sb. In our tests it moved some heavy elements' by next to nothing, and Bi's in Bi₂Se₃ by over half.", "The remaining notes are on the crystal's structure and ground state.", "The gap in r²SCAN is typically 20 to 30% too narrow, by our tests."], "caution": "Some of these results are doubtful; see the notes after them.", "structure": {"cell": {"a": 6.326, "b": 6.496, "c": 10.371, "beta": 104.54}, "sites": [["Ba", "2a", 0, 0, 0], ["Ba", "4i", 0.1782, 0, 0.3623], ["Sb", "4i", 0.3971, 0, 0.8126], ["O", "4i", 0.2745, 0, 0.6165], ["O", "8j", 0.1127, 0.2784, 0.8079]], "relaxed_in": "r²SCAN", "starting_structure": "a calculated one from the Alexandria database"}, "values": {"sites": {"Ba1": {"Vzz_1e21_V_per_m2": 5.04, "asymmetry": 0.98, "isotope": "137Ba", "quadrupole_coupling_size_MHz": 28.7, "highest_NQR_line_MHz": 16.5}, "Ba2": {"Vzz_1e21_V_per_m2": -8.29, "asymmetry": 0.29, "isotope": "137Ba", "quadrupole_coupling_size_MHz": 47.3, "highest_NQR_line_MHz": 24.0}, "Sb": {"Vzz_1e21_V_per_m2": -34.2, "asymmetry": 0.03, "Vzz_axis": "at 46° to its shortest bond (to O)", "isotope": "121Sb", "quadrupole_coupling_size_MHz": 449, "highest_NQR_line_MHz": 135}, "O1": {"Vzz_1e21_V_per_m2": 6.9, "asymmetry": 0.06, "isotope": "17O", "quadrupole_coupling_size_MHz": 4.27, "highest_NQR_line_MHz": 1.28}, "O2": {"Vzz_1e21_V_per_m2": 6.14, "asymmetry": 0.26, "isotope": "17O", "quadrupole_coupling_size_MHz": 3.8, "highest_NQR_line_MHz": 1.13}}}, "ground_state": {"method": "r²SCAN", "program": "dft", "energy_above_hull_meV_per_atom": 94, "magnetic_order": "none"}, "notes_on_the_results": {"notes": ["By Löwdin's projections, Sb's p orbital along the axis of Vzz holds 0.87 electrons, and the two across it 0.58 each on average. These counts move charge from anions to cations, so they compare only between sites with like neighbours, and to about 0.03 electron. In our tests such counts followed large changes of a gradient, but not always those of about 10%.", "Where the asymmetry is near 1, Vzz's sign and axis say little.", "The remaining notes are on the crystal's structure and ground state.", "The crystal lies 94 meV per atom above another structure of this formula, a measured one (COD 7222747) in space group P-1."]}, "run_times": {"this_property": ["r²SCAN single point with electric field gradients (11 atoms, 192 k-points): 12 s on 4 vCPUs (AMD EPYC).", "r²SCAN single point (11 atoms, 192 k-points): 17 s on 4 vCPUs (AMD EPYC).", "Together these used 1.9 vCPU-minutes."]}}